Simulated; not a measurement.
{"formula": "CaZrPt", "space_group": "P4/nmm", "property": "orbital make-up of the electronic states", "method": {"name": "r²SCAN, with Löwdin's projections of the states", "program": "our DFT code", "known_error": "In our tests on 61 crystals, our DFT code and VASP agreed within 0.05 eV on a centre and 1 point on a share nine times in ten, but another choice of orbitals often changes a share by 10 to 60% of itself, and typically moves a centre by 0.1 eV, or by 0.3 for an early metal's d and 0.7 for a metal's p."}, "notes": ["Our DFT code projects the states on free atoms' orbitals, made orthogonal by Löwdin's method, and our own script averages over energy, so counts and shares are approximate.", "A shell's centre is the mean energy of the middle 80% of its filled states, over all its element's atoms, and its marks are the means around their 10% and 90% points. Its count includes its share of the bonds, so a formally empty shell has one too.", "Energies are from the Fermi level, and states are counted down to −12 eV, or −17 for Zr 4d. A shell may have gaps between its marks, so its centre is a mean and needn't be a level. Weight in a distant band can pull a mark far out, and the centre too.", "Densities of states are of both spins, and are converged to about 5%, except beside narrow peaks and in dips. Those at the Fermi level are averaged over about 0.1 eV, so beside a steep edge they take in its tail.", "The rest of the states lies in shells that aren't named, such as most elements' outer s, or in no orbital, as between the atoms. Most metals' empty p shells aren't projected on, so their neighbours' counts and shares take in part of that weight.", "The empty d shell of Ca is projected on for the shares, and not for the counts.", "The d shell of Ca is wide enough to take in part of the neighbours' states, so its weight at the Fermi level can be too high.", "These states are calculated without spin–orbit coupling, which would split Pt 5d."], "structure": {"origin_choice": 2, "cell": {"a": 4.694, "c": 6.978}, "sites": [["Ca", "2c", 0.25, 0.25, 0.3753], ["Zr", "2a", 0.75, 0.25, 0], ["Pt", "2c", 0.25, 0.25, 0.813]], "relaxed_in": "r²SCAN", "starting_structure": "a calculated one from the Alexandria database"}, "values": {"filled_shells": {"Zr 4d": {"electrons_per_atom": 3.2, "centre_eV": -2.29, "lower_mark_eV": -4.5, "upper_mark_eV": -0.2}, "Pt 5d": {"electrons_per_atom": 9.0, "centre_eV": -3.9, "lower_mark_eV": -4.5, "upper_mark_eV": -3.3}}, "states_at_the_fermi_level_per_eV_per_atom": 0.74, "mean_states_per_eV_per_atom_in_ranges_from_the_fermi_level": {"−1.5 to 0 eV": 0.63, "−0.3 to 0 eV": 1.06, "0 to 0.3 eV": 0.69, "0 to 1.5 eV": 0.69}, "shares_at_the_fermi_level_percent": {"Zr 4d": 42, "Ca 3d": 22, "Pt 5d": 6, "the rest": 31}, "states_at_the_fermi_level_per_eV_per_atom_of_its_element": {"Ca 3d": 0.48, "Zr 4d": 0.92, "Pt 5d": 0.12}}, "ground_state": {"method": "r²SCAN", "program": "our DFT code", "energy_above_hull_meV_per_atom": 17, "magnetic_order": "none"}, "notes_on_the_results": {"notes": ["Within 1.5 eV of the Fermi level the density of states, per eV and atom and averaged over about 0.1 eV, is highest (1.66) at +1.45 eV. Within 1.5 eV of the Fermi level it is lowest (0.23) at +1.00 eV."]}, "run_times": {"this_property": ["Our DFT code, r²SCAN single point with density of states, 2 runs (6 atoms, 320 k-points, 1,960-point k-mesh for the density of states): 37 to 38 s each on 4 vCPUs (AMD EPYC).", "Of these, the runs added for the analysis of the shells (methods run: r²SCAN) used 2.5 vCPU-minutes.", "Of these, the runs added for the analysis of the Fermi level (methods run: r²SCAN) used 2.5 vCPU-minutes.", "A calculation may also rest on runs that weren't added for it."]}}